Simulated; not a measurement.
{"formula": "TiCoZn", "space_group": "P4mm", "property": "magnetic moments under pressure", "method": {"name": "r²SCAN, from cells of slightly less and more volume with the shape and atoms relaxed, at 0 K", "program": "dft", "known_error": "In our tests of r²SCAN on three strongly magnetic metals, the net moment's fall with pressure was within 12% of the measured one in two of them, but three times too small in YFe₂, and in 29 crystals whose d ln m/d ln V was 1 or more, another meta-GGA found no magnetic order in half, and typically differed by a factor of two in the rest."}, "notes": ["The remaining notes are on the crystal's structure and ground state.", "r²SCAN puts the magnetic metals Cr, Fe and Co too low in energy beside many of their compounds, so one that has been made can seem unstable, most of all where that element is among its competing phases.", "r²SCAN can give a metal moments that are too large, or that the real one lacks, and can choose the wrong order."], "values": {"log_moment_slope_with_log_volume": 1.56, "hydrostatic_bulk_modulus_GPa": 132}, "structure": {"cell": {"a": 2.945, "c": 9.338}, "sites": [["Ti", "1a", 0, 0, 0], ["Ti", "1a", 0, 0, 0.3279], ["Co", "1b", 0.5, 0.5, 0.1601], ["Co", "1b", 0.5, 0.5, 0.8542], ["Zn", "1a", 0, 0, 0.6978], ["Zn", "1b", 0.5, 0.5, 0.5276]], "relaxed_in": "r²SCAN", "starting_structure": "a calculated one from the Alexandria database"}, "ground_state": {"method": "r²SCAN", "program": "dft", "energy_above_hull_meV_per_atom": 64, "magnetic_order": "ferrimagnetic"}, "notes_on_the_results": {"notes": ["With 2% less and more volume (steps of 0.02 in ln V), and the shape and atoms relaxed, in the same magnetic order, the pressure changes by +2.77 and −2.51 GPa, which is a bulk modulus of 132 GPa. Each 1% of volume changes a by 0.32% and c by 0.37%.", "The integral of the spin density's size, which is 0.58 μB per atom, changes by −3.17% when squeezed and by +3.07% when stretched, so d ln m/d ln V is 1.56. The net moment changes by −0.002 and +0.002 μB per formula unit."]}, "run_times": {"this_property": ["r²SCAN relaxation in a fixed cell, 5 runs (6 atoms, 1,152 k-points, spin-polarised): from 22 s (3 steps) to 36 s (4 steps) on 16 vCPUs, summing to 2.3 min."]}}